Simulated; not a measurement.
{"formula": "CsKPdTe2", "space_group": "Imm2", "property": "spin–orbit splittings at the band edges", "method": {"name": "r²SCAN with spin–orbit coupling", "program": "dft", "known_error": "In our tests on 11 semiconductors with no atom heavier than tellurium, r²SCAN's split-off energies were typically 5% under the measured ones (in Carrier and Wei, arXiv:cond-mat/0403409), while its gaps are usually too narrow, and its spin splittings have had only one test against measurement (Sakano et al., arXiv:1205.3005)."}, "notes": ["The bands, and so the gap, were made self-consistent with spin–orbit coupling, with no atom moved.", "Coordinates of k are in the reciprocal axes of the conventional cell.", "The remaining notes are on the crystal's structure and ground state.", "Without spin–orbit coupling, a narrow gap in r²SCAN+rVV10 of a compound of Sb, Te, Hg or Tl can be too wide as well as too narrow."], "caution": "Some of these results are doubtful; see the notes after them.", "values": {"r²SCAN_gap_without_the_coupling_eV": 0.82, "r²SCAN_gap_with_the_coupling_eV": 0.73, "valence_top_at": "near k = (0.02, 0, 0.02)", "conduction_bottom_at": "near k = (0.26, 0.51, 0)", "valence_spin_splitting_meV": 19, "valence_spin_splitting_coefficient_α_eV_Å": 0.38, "conduction_spin_splitting_meV": 16}, "structure": {"cell": {"a": 4.038, "b": 8.17, "c": 10.712}, "sites": [["Cs", "2a", 0, 0, 0], ["K", "2a", 0, 0, 0.3978], ["Pd", "2b", 0, 0.5, 0.1945], ["Te", "4d", 0, 0.2125, 0.6938]], "relaxed_in": "r²SCAN+rVV10", "starting_structure": "a calculated one from the Open Quantum Materials Database"}, "ground_state": {"method": "r²SCAN+rVV10", "program": "dft", "energy_above_hull_meV_per_atom": 21, "magnetic_order": "none"}, "notes_on_the_results": {"notes": ["Without the coupling, the valence edge at Γ has three levels within 679 meV. With it, the second pair of levels there lies 405 meV lower than the first, and the third 844 meV lower. The closest fit to one threefold level has a split-off energy of 419 meV. That doesn't count as a value, since levels so far apart may be unrelated, and fit by chance.", "Without the coupling, the conduction edge isn't a threefold level that lies clear of the other bands, so it gets no split-off energy.", "Spins at the valence edge: the band's two branches lie 19 meV apart. The edge lies 0.035 Å⁻¹ from Γ, where time reversal makes them meet, and 4.5 meV higher than the band there. Near Γ they part by 2αk, with a linear coefficient α of 0.38 eV Å along [0 1 0], 0.30 along [1 0 0], and next to nothing at right angles to both. The edge's offset is partly in a direction with less splitting, and parts the levels only as 0.025 Å⁻¹ would at the largest α. The spins turn the opposite way to k as k goes round the point, in Dresselhaus's pattern. Their component along any one axis makes up at most 62% of their squared length, with each direction of k weighted by its splitting squared. Rashba's pattern makes up 2% of the spins' squared length, with the same weights.", "Spins at the conduction edge: the band's two branches lie 16 meV apart. The edge is a valley away from the k-points at which time reversal makes them meet, so it has no linear coefficient. Of such points the band comes nearest to the edge at the zone-boundary point k = (0.5, 0.5, 0), 366 meV higher, near which its branches part by 2αk, with α of 0.16 eV Å along [1 −1 0] and next to nothing across it."]}, "run_times": {"this_property": ["r²SCAN single point, 2 runs (5 atoms): 5 s (72 k-points) and 9 s (288 k-points) on 4 vCPUs (AMD EPYC).", "r²SCAN single point with band energies, 3 runs (5 atoms, 135 k-points): from 9 s (bands at 26 k-points) to 15 s (bands at 149 k-points) on 4 vCPUs, summing to 38 s.", "r²SCAN+SOC single point with band energies (5 atoms, 96 k-points, with a search for the band edges over many further k-points): 25 s on 16 vCPUs (Intel Xeon).", "Together these used 10 vCPU-minutes."]}}